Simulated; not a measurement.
{"formula": "SrSO4", "space_group": "Pnma", "property": "relaxed structure and ground state", "method": {"name": "RPBE", "program": "dft", "in_general": "The crystal is relaxed with density functional theory in a plane-wave PAW code, using RPBE, a GGA functional, with spin. DFT starts from a learned potential's guess (PET-MAD or PET-OMat) where that lies near the starting structure, and from the starting structure too where the guess goes far. A few collinear magnetic orders are tried wherever a moment survives, and the relaxation keeps the starting symmetry unless such an order lowers it. All this is at 0 K, for perfectly ordered crystals, without zero-point energy, spin–orbit coupling, a Hubbard U or long-range dispersion forces."}, "values": {"volume_Å3_per_atom": 14.25, "density_g_per_cm3": 3.57, "formation_energy_eV_per_atom": -2.024, "band_gap_eV": 5.78, "least_direct_gap_eV": 5.84, "magnetic_order": "none"}, "structure": {"cell": {"a": 8.605, "b": 5.598, "c": 7.1}, "sites": [["Sr", "4c", 0.1865, 0.25, 0.1578], ["S", "4c", 0.0586, 0.25, 0.6819], ["O", "4c", 0.1868, 0.25, 0.5393], ["O", "4c", 0.4025, 0.25, 0.9066], ["O", "8d", 0.0752, 0.0309, 0.806]], "relaxed_in": "RPBE", "starting_structure": "a measured one from the Crystallography Open Database", "before_relaxation": {"space_group": "Pnma", "cell": {"a": 8.355, "b": 5.346, "c": 6.867}, "sites": [["Sr", "4c", 0.1839, 0.25, 0.1582], ["S", "4c", 0.062, 0.25, 0.685], ["O", "4c", 0.1929, 0.25, 0.5418], ["O", "4c", 0.4048, 0.25, 0.9077], ["O", "8d", 0.0778, 0.0256, 0.8107]]}}, "measured": ["Measured at an unlisted temperature: a = 8.355 Å, b = 5.346 Å and c = 6.867 Å (Jacobsen et al., The Canadian Mineralogist 36, 1053, 1998; COD 9004483). The relaxed volume is 11.5% larger. In the measured cell, the relaxed fractional coordinates put every atom within 0.06 Å of its measured place."], "notes_on_the_results": {"notes": ["Relaxed SrSO₄: space group Pnma, 24 atoms in the primitive cell, 14.25 Å³ per atom, 3.57 g/cm³", "Neighbours: Sr has 10 O at 2.58 to 3.12 Å [2 more O at 3.40 Å]. S has 4 O (1 at 1.48, 1 at 1.50 and 2 at 1.52 Å). O1 has 1 S at 1.50 Å and 3 Sr (1 at 2.71 and 2 at 3.12 Å). O2 has 1 S at 1.48 Å and 1 Sr at 2.58 Å. O3 has 1 S at 1.52 Å and 3 Sr (1 at 2.76, 1 at 2.79 and 1 at 2.94 Å).", "Formation energy: −2.024 eV per atom, from fcc Sr (space group Fm-3m, ferromagnetic in RPBE, unlike the real metal), orthorhombic S₈ (space group Fddd) and O₂ molecules.", "Magnetism: no moments survive from a start with parallel spins.", "Band gap (RPBE): 5.78 eV, indirect, from a point near k = (0, 0, 0.3) to Γ. At their nearest, the two edges' k-points lie 0.27 Å⁻¹ apart. The least direct gap is 5.84 eV, at Γ. Here k is in the reciprocal axes of the conventional cell."]}, "run_times": {"this_calculation": ["RPBE single point, 2 runs (24 atoms): 11 s (120 k-points) and 15 s (36 k-points, spin-polarised) on 4 vCPUs (Intel Xeon).", "RPBE relaxation (24 atoms, 36 k-points, 11 steps): 56 s on 4 vCPUs (Intel Xeon).", "RPBE single point with band energies (24 atoms, 36 k-points, bands at 56 k-points): 15 s on 16 vCPUs (Intel Xeon).", "RPBE single point with band energies (24 atoms, 36 k-points, bands at 17 k-points): 36 s on 4 vCPUs (Intel Xeon).", "Together these used 12 vCPU-minutes."]}}